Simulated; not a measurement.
{"formula": "Li7TaO6", "space_group": "R3", "property": "band gap's change with temperature", "method": {"name": "the non-adiabatic theory of Allen, Heine and Cardona, with r²SCAN's electrons and harmonic phonons from displaced atoms in a supercell, and a learned potential's thermal expansion", "program": "VASP 6.6.1, with our DFT code for the Born charges, the electronic permittivity and the expansion's effect on the gap; UPET 0.3.1 for the learned potentials; phonopy 4.13.0 to test the phonons; and our own scripts for the force constants, the longest polar waves, Fröhlich's estimate and the expansion", "known_error": "In our tests on tetrahedral group IV, III–V and II–VI semiconductors, 12 slopes near 300 K were typically 12% off measurement, mostly too gentle, and 15 zero-point shifts 40% off (most against the values in Miglio et al., arXiv:2011.12765), mostly too large in size, but other crystals may err far more: in LiH the method missed nearly all of the gap's measured fall from 0 to 300 K."}, "notes": ["Each shift, and each change of the cell, is from the static crystal, whose atoms are at rest. A band edge's shift is positive upward in energy. The edges' wave vectors are the ground state's, and a real or warm crystal may order its valleys otherwise. Excitons, spin–orbit coupling and the phonons' anharmonicity are left out.", "The thermal expansion is by the quasi-harmonic approximation to first order, in the learned potential PET-OMAD, on a structure that the potential relaxed and DFT didn't. Its strains are put on the cell that is given, and DFT gives their effect on the gap.", "Such potentials' expansions are typically 10 to 20% off measurement, and sometimes far more, and they often err on which axis expands more.", "The phonons were calculated in one supercell, of 112 atoms and with one wave vector for its electrons, and interpolated to a mesh of 16×16×16, with a correction for longer polar waves.", "A broadening of the levels by 20 meV leaves the polar phonons' part of the slope unsure by about 20%, and usually too steep.", "The interpolation has the atoms' dipoles but not their quadrupoles, which overstates the piezoelectric coupling to sound, and can steepen the gap's fall by a few hundredths of a meV/K.", "With Ta, spin–orbit coupling can change an edge and its shift.", "Fröhlich's binding, αħω, is what the field of the polar phonons alone would give a carrier at its band edge, and is only for comparison. Its mass is the square of the mean of √m over directions and over the edge's bands, a polar phonon's energy from the edge.", "A band edge's k is in the reciprocal vectors of the cell that is given.", "The gap at 300 K is the ground state's gap without spin–orbit coupling plus the shift, so it has that gap's error.", "The remaining notes are on the crystal's structure and ground state.", "In a wide-gap oxide of Ti, V, Nb, Ta, Mo or W, the gap in r²SCAN is typically 0 to 15% below the measured edge of absorption, by our tests."], "caution": "Some of these results are doubtful; see the notes after them.", "values": {"slope_at_300_K_meV_per_K": -0.8, "zero_point_shift_meV": -880, "shift_at_300_K_meV": -999, "change_from_0_to_300_K_meV": -119, "band_gap_at_300_K_in_r²SCAN_eV": 4.01, "by_vibrations_at_a_fixed_lattice": {"slope_at_300_K_meV_per_K": -0.72, "zero_point_shift_meV": -853, "shift_at_300_K_meV": -962}, "by_thermal_expansion": {"slope_at_300_K_meV_per_K": -0.07, "zero_point_shift_meV": -26, "shift_at_300_K_meV": -37}, "valence_edge_at_a_fixed_lattice": {"at": "Γ", "slope_at_300_K_meV_per_K": 0.42, "zero_point_shift_meV": 357, "shift_at_300_K_meV": 421}, "conduction_edge_at_a_fixed_lattice": {"at": "the zone-boundary point k = (0.5, 0, 0.5)", "slope_at_300_K_meV_per_K": -0.31, "zero_point_shift_meV": -497, "shift_at_300_K_meV": -541}, "frohlich_coupling": {"hole": 4.4, "electron": 6.1}, "frohlich_binding_meV": {"hole": 362, "electron": 511}, "frohlich_mass_m_e": {"hole": 2.3, "electron": 4.5}, "mean_electronic_permittivity": 3.2, "mean_static_permittivity": 11.7, "mean_polar_phonon_meV": 83, "mean_phonon_meV": 52, "rms_displacement_along_one_axis_pm": {"Li": {"0 K": 7.9, "300 K": 10.4}, "O": {"0 K": 5.5, "300 K": 7.8}, "Ta": {"0 K": 2.8, "300 K": 5.9}}, "volume_change_in_a_learned_potential_percent": {"0 K": 1.83, "300 K": 2.59}, "axes_change_at_300_K_in_a_learned_potential_percent": {"a": 1.07, "c": 0.43}}, "structure": {"cell": {"a": 5.516, "c": 14.576}, "sites": [["Li", "3a", 0, 0, 0], ["Li", "9b", 0.0061, 0.3893, 0.4619], ["Li", "9b", 0.0161, 0.729, 0.5641], ["Ta", "3a", 0, 0, 0.3476], ["O", "9b", 0.0487, 0.6766, 0.095], ["O", "9b", 0.0556, 0.3538, 0.9322]], "relaxed_in": "r²SCAN", "starting_structure": "a calculated one from the Materials Project"}, "ground_state": {"method": "r²SCAN", "program": "our DFT code", "energy_above_hull_meV_per_atom": 35, "band_gap_eV": 5.01, "band_gap_with_spin_orbit_eV": 4.96, "magnetic_order": "none"}, "notes_on_the_results": {"notes": ["Relaxed again for the vibrations, in the same cell, the atoms move by up to 0.01 Å.", "A second learned potential, PET-MAD, gives its own expansion, likewise of a structure that it relaxed, which moves the gap by −25 meV at 0 K and −34 meV at 300 K, with a slope of −0.061 meV/K.", "Halving that mesh moves the shifts at 0 and 300 K by 0 and 1 meV, and the slope by 0.00 meV/K.", "Another valley lies close to the conduction edge, and may shift differently.", "An electron couples so strongly that it may well trap itself, which this theory leaves out.", "In VASP's runs for the vibrations, the gap between the wave vectors of the ground state's edges is 5.02 eV before any shift."]}, "run_times": {"this_property": ["Our DFT code, r²SCAN single point, 8 runs (14 atoms): from 5 s (4×4×4 k-mesh) to 15 s (7×7×7 k-mesh) on 4 vCPUs (Intel Xeon), summing to 97 s.", "Our DFT code, r²SCAN DFPT permittivity and Born charges with their ground state (14 atoms, 4×4×4 k-mesh, 4×4×4 k-mesh for the field's response in a reduced basis): 57 s on 16 vCPUs (AMD EPYC).", "The learned potential PET-OMAD, relaxation, and quasi-harmonic phonons in supercells (14-atom unit cell): 84 s on 4 vCPUs (Intel Xeon).", "Our DFT code, r²SCAN single point with band energies, 10 runs (14 atoms, 4×4×4 k-mesh): from 3 s (bands at 9 k-points) to 14 s (bands at 54 k-points) on 4 vCPUs, summing to 85 s.", "The learned potential PET-MAD, relaxation, and quasi-harmonic phonons in supercells (14-atom unit cell): 1.8 min on 4 vCPUs (Intel Xeon)."]}}